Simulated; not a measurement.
{"series": "Thermal ALD on ScSi(010) from ScCl3", "what_changes": "the co-reactant", "about": "These values are gathered from the members' own records, and the series may have further members that aren't given here. A pair of members is compared in the methods that have both. The methods disagree on it if two put it in opposite orders, each by more than any stated margin, and it's otherwise too close to tell if one is within that margin. Signs are counted likewise. A percentage is null where the mean size is within the margin. Agreement between methods doesn't show that they're right.", "quantities": [{"quantity": "the lowest temperature at which the film grows, limited or not, in K"}, {"quantity": "the width of the film's window of self-limited growth up to 400 °C, in K (25 for each temperature in it)", "methods_and_checks": ["Our own mean-field simulations of thermal ALD on one face of the film, every 25 °C from 50 to 650 °C, with rate constants from plane-wave DFT: rev-vdW-DF2's structures and vibrations, and each functional's single points. Doses are 10 Pa of the precursor for 2 s and 100 Pa of each co-reactant for 10 s. optB88-vdW is close kin to rev-vdW-DF2, and RPBE has no dispersion, which can give a molecule a false barrier to landing. The model has only the film's own surface and buries free carbon only where a quantity says so, so it can miss the decomposition that ends a real window. It assumes that by-products never return, so that an uphill cycle can run, that a dose of Si or B limits itself, and that just one layer of a compound film can react in a cycle, and mixes freely. It also assumes that H and a co-reactant's own species don't crowd the precursor's, though in DFT's layers they do. Many windows rest on that, so a note gives rev-vdW-DF2's value with shared crowding where it differs. Each cycle has its own list of steps, whose choice can change a carbon-bearing precursor's growth hundreds of times, and decide whether there is any. A full layer can jam, since a step's products need their whole size in it, which can give a false lack of growth. Growth can be very sensitive to those sizes: making one residue 7% smaller cut one cycle's a hundredfold, and giving fragments that differ only in H their own sizes, in place of one, moved some onsets by over 200 K, in several functionals alike. Growth counts as the film's where it's near its composition, the precursor doesn't go on depositing with its residues, and no one foreign solid stays favoured, with over one atom a nm² of its foreign elements on the face, through all the doses (in unlimited growth, the precursor's) of the last cycle, or of most of the last ones where they swing. One usually is after some dose, so a real film may be impure. Growth doesn't count as self-limited where a longer dose of the precursor, or of a co-reactant with Al or Zn, was found to raise the deposit steeply, to several layers. All four functionals put every checked deposition from a halide, a carbonyl or RuO4 too far uphill, by about half of its enthalpy's mean size, so a lack of growth, or etching, may be false even where they agree. This model missed our pass mark against published processes (70% of each outcome right, and temperatures within 50 K, better than guessing their median and 75% in order). So did an earlier version, whose cases guided its changes. It ran at its own doses, on flat faces, and is fitted to no case, but wasn't built blind to any. Growth counted, self-limited or not, at any temperature that the paper tried, unless one foreign solid stayed favoured. The figures are rev-vdW-DF2's. Its new cases are too few for a pass. Of 6 processes that grew the metal, it grew it in 3, but all of those are just old cases with one more dose. In 6 that grew an oxide or a nitride, it grew no metal, but nothing else either. For 7 precursors, its temperatures of decomposition were a mean 219 K from the published ones (42% of the absolute temperature; +162 K with its sign), or 120 K (23%; +40 K) if their carbon can become graphite, against 85 K for guessing their median. Many of the published ones are only upper bounds, and one is disputed. On the old cases, which are no test of the changes, it grew the metal in 19 of the 24 that did (RPBE in 4, and rev-vdW-DF2 in 2 if every adsorbate crowds every other), and wrongly in 3 of the 11 that didn't. It was off by 78 K (16%; +58 K) in 18 lowest reported temperatures of growth, against 47 K for guessing, and by 267 K (50%; +255 K) in 8 of decomposition, or 126 K (24%; +37 K) with graphite, against 86 K. Temperatures outside 50 to 650 °C count as those ends, and without graphite 9 of the 15 precursors didn't decompose below 650 °C. Most of the processes that grew the metal burn the ligands of Ru, Rh or Ir, and none confirms the model's growth from a chloride, or of a silicide or an aluminide. The model also missed our pass mark on published processes for Co, Cu, Ni, Pt, W and four nitrides, with no silicide or aluminide among them. They were listed beforehand, but the model was then changed after runs on closely related cycles, and a few weren't calculated. In rev-vdW-DF2 it grew the metal in 13 of 15 that did (7 if every adsorbate crowds every other, and 4 in RPBE), though two of those were only a Cu precursor's own decomposition. The count stayed at 13 until more of nitrogen's steps were added, which made it 14, but that came after these results had been seen, so the gain is no test. It grew the metal in just 2 of 12 more that had been set aside as poorer tests. It grew a conducting nitride in 2 of 10 that did, and only from 450 °C. Of 28 that gave an oxide, another nitride or nothing, it wrongly grew the conductor in 11 (4 with that crowding), and nothing in 14. With O₂ or O₃ as the only co-reactant, all 12 processes of Co, Cu, Ni and W really gave oxides, but it gave the metal in 7. It was off by a mean 122 K (23% of the absolute temperature; +89 K with its sign) in 11 lowest reported temperatures of growth, most of all on the nitrides, against 79 K for guessing their median. In 11 temperatures of decomposition, many only bounds and none on Cu or Ni, it was off by 264 K (51%; +264 K), or 135 K (26%; +84 K) with graphite, against 66 K. Those figures count as 650 °C the 2 that didn't grow below that, and the 7 that didn't decompose (1 with graphite)."], "members": [{"member": "Si2Cl6 and then H2", "note": "In rev-vdW-DF2 ScCl3's dose is over 10,000 times its vapour pressure at 50 to 350 °C, so it would probably just condense there. The model doesn't let it, so any growth there may be false. Near or below the simulated amounts of Cl*, DFT's layers rebuild the face or react, so their saturation is unsure, and a real face may go on reacting.", "rev-vdW-DF2": 0.0, "r²SCAN+rVV10": 0.0, "optB88-vdW": 0.0, "RPBE": 0.0}, {"member": "Si2H6", "note": "In rev-vdW-DF2 ScCl3's dose is over 10,000 times its vapour pressure at 50 to 350 °C, so it would probably just condense there. The model doesn't let it, so any growth there may be false.", "rev-vdW-DF2": 0.0, "r²SCAN+rVV10": 0.0, "optB88-vdW": 0.0, "RPBE": 0.0}, {"member": "Si3H8", "note": "In rev-vdW-DF2 ScCl3's dose is over 10,000 times its vapour pressure at 50 to 350 °C, so it would probably just condense there. The model doesn't let it, so any growth there may be false.", "rev-vdW-DF2": 0.0, "r²SCAN+rVV10": 0.0, "optB88-vdW": 0.0, "RPBE": 0.0}, {"member": "SiCl4 and then H2", "note": "In rev-vdW-DF2 ScCl3's dose is over 10,000 times its vapour pressure at 50 to 350 °C, so it would probably just condense there. The model doesn't let it, so any growth there may be false. Near or below the simulated amounts of Cl*, DFT's layers rebuild the face or react, so their saturation is unsure, and a real face may go on reacting.", "rev-vdW-DF2": 0.0, "r²SCAN+rVV10": 0.0, "optB88-vdW": 0.0, "RPBE": 0.0}, {"member": "SiH2Cl2", "note": "In rev-vdW-DF2 ScCl3's dose is over 10,000 times its vapour pressure at 50 to 350 °C, so it would probably just condense there. The model doesn't let it, so any growth there may be false. Near or below the simulated amounts of Cl*, DFT's layers rebuild the face or react, so their saturation is unsure, and a real face may go on reacting.", "rev-vdW-DF2": 0.0, "r²SCAN+rVV10": 0.0, "optB88-vdW": 0.0, "RPBE": 0.0}, {"member": "SiH2I2", "note": "In rev-vdW-DF2 ScCl3's dose is over 10,000 times its vapour pressure at 50 to 350 °C, so it would probably just condense there. The model doesn't let it, so any growth there may be false.", "rev-vdW-DF2": 0.0, "r²SCAN+rVV10": 0.0, "optB88-vdW": 0.0, "RPBE": 0.0}, {"member": "SiH3CH3", "note": "In rev-vdW-DF2 ScCl3's dose is over 10,000 times its vapour pressure at 50 to 350 °C, so it would probably just condense there. The model doesn't let it, so any growth there may be false.", "rev-vdW-DF2": 0.0, "r²SCAN+rVV10": 0.0, "optB88-vdW": 0.0, "RPBE": 0.0}, {"member": "SiH3Cl", "note": "In rev-vdW-DF2 ScCl3's dose is over 10,000 times its vapour pressure at 50 to 350 °C, so it would probably just condense there. The model doesn't let it, so any growth there may be false. Near or below the simulated amounts of Cl*, DFT's layers rebuild the face or react, so their saturation is unsure, and a real face may go on reacting.", "rev-vdW-DF2": 0.0, "r²SCAN+rVV10": 0.0, "optB88-vdW": 0.0, "RPBE": 0.0}, {"member": "SiH3N(CH3)2", "note": "In rev-vdW-DF2 ScCl3's dose is over 10,000 times its vapour pressure at 50 to 350 °C, so it would probably just condense there. The model doesn't let it, so any growth there may be false.", "rev-vdW-DF2": 0.0, "r²SCAN+rVV10": 0.0, "optB88-vdW": 0.0, "RPBE": 0.0}, {"member": "SiH4", "note": "In rev-vdW-DF2 ScCl3's dose is over 10,000 times its vapour pressure at 50 to 350 °C, so it would probably just condense there. The model doesn't let it, so any growth there may be false.", "rev-vdW-DF2": 0.0, "r²SCAN+rVV10": 0.0, "optB88-vdW": 0.0, "RPBE": 0.0}, {"member": "SiH4 and then H2", "note": "In rev-vdW-DF2 ScCl3's dose is over 10,000 times its vapour pressure at 50 to 350 °C, so it would probably just condense there. The model doesn't let it, so any growth there may be false.", "rev-vdW-DF2": 0.0, "r²SCAN+rVV10": 0.0, "optB88-vdW": 0.0, "RPBE": 0.0}, {"member": "SiHCl3 and then H2", "note": "In rev-vdW-DF2 ScCl3's dose is over 10,000 times its vapour pressure at 50 to 350 °C, so it would probably just condense there. The model doesn't let it, so any growth there may be false. Near or below the simulated amounts of Cl*, DFT's layers rebuild the face or react, so their saturation is unsure, and a real face may go on reacting.", "rev-vdW-DF2": 0.0, "r²SCAN+rVV10": 0.0, "optB88-vdW": 0.0, "RPBE": 0.0}]}]}